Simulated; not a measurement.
{"formula": "BaV8O21", "space_group": "P-1", "property": "point defect", "of": {"defect": "Mo on V's site", "site": ["V", "2i", 0.4553, 0.1803, 0.0753]}, "method": {"name": "DD-RSH-CAM supercell at one k-point, with the atoms held where r²SCAN left them after a search in PBEsol, and corrected for its size", "program": "Our DFT code for the hybrid's energies, with VASP 6.6.1 for the search and the defect's orbitals, our DFT code for the band gap and the permittivities, and pydefect 0.10.1 for the correction", "known_error": "Seventeen donors' levels were 0.19 eV from measured ones on average, but the six deeper than 0.1 eV were 0.4 off and the worst 1.7. Those checks against measurement, and any on this hybrid's levels in the notes, took its energies from VASP, and weren't repeated with our DFT code's, which are used here."}, "notes": ["But for a few atoms, the crystal's cell is nearly 2 copies of a smaller one. The smaller cell's bands and phonon branches are folded into this one's zone, so a gap may be direct, or a state or mode lie at Γ, only by that folding.", "Only the nearest neighbours are listed, so longer bonds may be left out.", "The remaining notes are on the crystal's structure and ground state.", "The gap in r²SCAN is typically 20 to 30% too narrow, by our tests."], "caution": "Some of these results are doubtful; see the notes after them.", "values": {"host_band_gap_eV": 3.68, "stable_charges": [1, 0], "further_charges_may_be_stable": true, "transition_levels": [{"charges": "+1/0", "above_valence_band_eV": 2.47, "below_conduction_band_eV": 1.21}]}, "structure": {"cell": {"a": 7.108, "b": 7.745, "c": 14.863, "alpha": 89.04, "beta": 89.86, "gamma": 76.87}, "sites": [["Ba", "2i", 0.2364, 0.053, 0.689], ["V", "2i", 0.0445, 0.8197, 0.9249], ["V", "2i", 0.083, 0.6637, 0.5214], ["V", "2i", 0.0712, 0.6195, 0.7293], ["V", "2i", 0.1568, 0.3772, 0.9275], ["V", "2i", 0.3426, 0.625, 0.0725], ["V", "2i", 0.4306, 0.3813, 0.269], ["V", "2i", 0.4117, 0.3397, 0.4762], ["V", "2i", 0.4553, 0.1803, 0.0753], ["O", "1a", 0, 0, 0], ["O", "1d", 0.5, 0, 0], ["O", "2i", 0.0249, 0.9098, 0.8264], ["O", "2i", 0.0319, 0.8154, 0.4455], ["O", "2i", 0.0639, 0.7698, 0.6242], ["O", "2i", 0.0959, 0.6111, 0.0335], ["O", "2i", 0.1071, 0.5716, 0.8587], ["O", "2i", 0.1423, 0.4236, 0.4667], ["O", "2i", 0.1325, 0.4251, 0.6878], ["O", "2i", 0.1727, 0.3335, 0.2611], ["O", "2i", 0.1913, 0.2344, 0.0492], ["O", "2i", 0.1931, 0.2236, 0.8555], ["O", "2i", 0.303, 0.7777, 0.1427], ["O", "2i", 0.3086, 0.765, 0.9514], ["O", "2i", 0.321, 0.6861, 0.7428], ["O", "2i", 0.3526, 0.5862, 0.523], ["O", "2i", 0.3907, 0.5706, 0.3123], ["O", "2i", 0.3927, 0.4274, 0.1408], ["O", "2i", 0.4026, 0.3872, 0.9652], ["O", "2i", 0.4324, 0.191, 0.5536], ["O", "2i", 0.4489, 0.2289, 0.3752], ["O", "2i", 0.4837, 0.0892, 0.1734]], "relaxed_in": "r²SCAN", "starting_structure": "a calculated one from the Materials Project"}, "ground_state": {"method": "r²SCAN", "program": "our DFT code", "energy_above_hull_meV_per_atom": 9, "magnetic_order": "none"}, "notes_on_the_results": {"notes": ["Charges from +1 to −1 were calculated, in a supercell of 120 atoms whose images lie 9.2 Å apart. There, at one mean-value k-point, away from Γ, VASP relaxed 13 defect structures with PBEsol, and then, with r²SCAN, the best at each charge that the defect held. A relaxation stops, often at its first step in the second functional, once it is predicted to gain under 4 meV more in the first or 8 meV in the second, and that gain is counted. One that runs out of steps may have up to 50 meV left. The size correction (after Kumagai and Oba) uses a static permittivity of 13 to 31 by axis. Of three sites it is on the one that is lowest at a charge of +1, by 0.10 and 0.18 eV in PBEsol. Its other charges were started only there, and on another site its levels may differ. Of the eight sites that V has, only three were calculated.", "VASP then ran DD-RSH-CAM on three of the defect's structures and on the perfect cell, with the atoms held. Those are the states that were stable in r²SCAN or might become so, with any other spin that lay lowest in PBEsol but that neither of the two could hold, and the hybrid hasn't tested any other charge. The valence-band top is the perfect cell's highest level, moved by r²SCAN's step from its k-point to the true top, and the gap of 3.7 eV is DD-RSH-CAM's by our DFT code. DD-RSH-CAM's share of exact exchange falls from 100% at short range to 21% at long range, which is the inverse of the crystal's electronic permittivity, and is half way between at 0.4 Å. Where a band edge is made of d levels whose shell isn't full, DD-RSH-CAM's gap can be far too wide: by 1 to 3 eV in the monoxides from MnO to NiO (Liu et al., 2020, J. Phys.: Condens. Matter 32, 015502). In our tests it is 0.7 eV too wide in TiO₂, whose shell is empty, and in LiCoO₂, whose cobalt has no moment, it is 6.5 eV where HSE06 gives 4.2. Our DFT code then ran each of VASP's DD-RSH-CAM supercells again, with its own PAW files, starting from VASP's spins, and sought no other spin. The hybrid's energies and forces, the potentials for its size corrections and the perfect cell's levels are all our DFT code's. VASP's runs give only the shapes and heights of the defect's orbitals, which decide whether a state counts, and the atoms' shares of the spin.", "As the Fermi level rises through the gap, the defect's charge goes from +1 to 0. (+1/0) lies 2.47 eV above the valence-band top and 1.21 eV below the conduction-band bottom. No negative state was found to be stable in the gap.", "Counting from the valence-band top, the study from r²SCAN's energies, in HSE06's gap of 2.4 eV, has (+1/0) at 2.25 eV. That puts (+1/0) 0.16 eV below HSE06's conduction-band bottom. That study's figures are by VASP.", "At a charge of +1, it has 4 O at 1.70 to 1.90 Å, where V had 4 O at 1.60 to 1.87 Å. At a charge of 0, with one unpaired electron and 48% of the atoms' spin on one V, it has 4 O at 1.70 to 1.90 Å, where V had 4 O at 1.60 to 1.87 Å.", "At a charge of 0, DD-RSH-CAM leaves a force of 3.5 eV/Å, net of any in the perfect cell, on an atom, so that state might gain up to some tenths of an eV by relaxing.", "Where Mo has a partly filled d or f shell, its levels are less sure, since its structures and spins come from semilocal functionals, and a hybrid too can misplace such a shell. At a charge of −1 the extra electrons spread widely from each of the search's usual starting structures that settled in PBEsol, whose conduction band lies too low. So four distorted starting structures were relaxed again at a k-point where that band lies 0.27 eV higher. None gave a settled structure with those electrons localised in the gap. A DX centre isn't ruled out."]}, "run_times": {"this_property": ["Our DFT code, r²SCAN DFPT permittivity and Born charges with their ground state (60 atoms, 32 k-points, further k-points of its own for the field's response): 10 min on 16 vCPUs (Intel Xeon).", "Our DFT code, RPA@r²SCAN dielectric matrix at one q-point with its ground state (60 atoms, 2 k-points, 3,324 empty bands, 100 eV screening cutoff): 11 min on 16 vCPUs (Intel Xeon).", "Our DFT code, DD-RSH-CAM single point (60 atoms, 12 k-points): 11 min on 32 vCPUs (Intel Xeon).", "Our DFT code, r²SCAN single point (60 atoms, 18 k-points): 47 s on 4 vCPUs (Intel Xeon 6975P-C).", "Our DFT code, HSE06 single point (60 atoms, 12 k-points): 5.7 min on 32 vCPUs (Intel Xeon).", "Our DFT code, r²SCAN single point with band energies (60 atoms, 24 k-points, bands at 4 k-points): 18 s on 16 vCPUs (AMD EPYC).", "Our DFT code, r²SCAN DFPT Γ-point phonons, permittivity and Born charges with their ground state (60 atoms, 32 k-points, further k-points of its own for the field's response): 32 min on 16 vCPUs (AMD EPYC).", "pydefect, finite-size charge corrections, 15 runs: 2 to 5 s each on 4 vCPUs, summing to 35 s.", "pydefect, finite-size charge corrections, 2 runs: 4 s each on 16 vCPUs (AMD EPYC).", "Our DFT code, DD-RSH-CAM single point of a supercell, 4 runs (120 atoms, 1 k-point): from 6.6 min to 87 min (spin-polarised) on 4 vCPUs (Intel Xeon), summing to 1.9 h.", "Its runs, timed or not, include those on the perfect crystal, and the semilocal search for the defect's structures."]}}